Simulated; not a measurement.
{"material": "Fm-3m ScAs(100) on P6₃/mmc Zr₂InN(0001)", "family": "joints between two conductors", "design": {"substrate": "Zr2InN", "film": "ScAs", "fit": 1}, "method": "One abrupt interface between two stoichiometric slabs in vacuum, at 0 K, with the film strained to the substrate. Indices are on the axes of each space group's standard setting. Each crystal was relaxed beforehand in r²SCAN+rVV10 in VASP. The learned potential PET-MAD ranked its faces and endings, and with D3 chose the arrangement, and but for magnetic metals and some other magnets set the film's thinning and inner displacements and each slab's far face, which DFT holds as they are. r²SCAN+rVV10 in our DFT code (PAW, 480 eV, dipole correction) relaxed up to 6 Å on each side of the interface, and the same atoms of each slab alone, for up to three pairs of endings. The values are those of the pair with the highest work of separation less the cost of its two cuts, which is the potential's less what the bare slabs gain in DFT.", "check_against_measurements": {"summary": "The works were compared with published values for 30 pairs. The 6 pairs of solid elements, whose values rest on estimated surface energies, were 0.27 J/m² off (root mean square), but the 24 of a metal on a carbide, nitride or boride, mostly measured as liquid drops and then raised by 28% (the median by which the solid metals' calculated surface energies exceed their liquids' measured surface tensions), were 1.3 J/m² too high on average, and their differences hardly beat predicting none (1.15 against 1.26 J/m²). The work functions of 41 faces, nearly all of elements, were 0.31 eV off, and 0.11 eV too low on average. Works between other compounds, and the distance, are unchecked. About a fifth of the library was added after this comparison: most of its magnets, ordered alloys and semimetals, every crystal of over 24 atoms, and those with Pr, Nd or a noble gas.", "properties": {"work of separation": {"bar": "missed, with an error in a change of 1.18 J/m², against a bar of 0.45 and 1.44 for predicting no change", "least_change_taken_as_resolved": "1.45 J/m²"}, "contact potential": {"bar": "missed, with an error in a change of 0.41 eV, against a bar of 0.30 and 0.82 for predicting no change", "least_change_taken_as_resolved": "0.45 eV"}}}, "warnings": ["Nothing tests how far the two crystals would react in time, or whether this interface could be grown. Other faces, endings or oxygen contents can give very different values."], "caution": "Some of these results are doubtful; see the notes after them.", "substrate": {"formula": "Zr2InN", "space_group": "P6_3/mmc", "lattice_lengths_A": [3.285, 3.285, 14.876], "face": "(0001)", "cells_in_the_ending": 1, "outer_planes_before_relaxing": "Zr, N at 1.3 Å, Zr at 2.5 Å", "on_the_relaxed_bare_face": "each element's outermost atom lies at a depth of 0.0 Å for Zr, 1.2 Å for N and 4.9 Å for In", "bare_work_function_eV": 4.57}, "film": {"formula": "ScAs", "space_group": "Fm-3m", "lattice_lengths_A": [5.47, 5.47, 5.47], "face": "(100)", "cells_in_the_ending": 1, "outer_planes_before_relaxing": "ScAs, ScAs at 2.7 Å", "on_the_relaxed_bare_face": "each element's outermost atom lies at a depth of 0.0 Å for As and 0.2 Å for Sc", "note": "The lattice lengths are the unstrained crystal's, and the bare levels the strained film's.", "bare_work_function_eV": 4.33}, "fit": "3 cells of ScAs(100) on 5 of Zr₂InN(0001), with [001] along [1-100], in 46.7 Å² and 70 atoms; the film is strained by +4.0% and +0.1% in the plane and −0.7% along its normal", "values": {"work_of_separation_J_per_m2": 2.99, "shortest_distance_across_A": 2.77, "contact_potential_eV": -0.25}, "standard_errors": {}, "definitions": {"work_of_separation_J_per_m2": "The energy to part the interface into two relaxed slabs, with the film still strained.", "shortest_distance_across_A": "The shortest distance between an atom of the substrate and one of the film.", "contact_potential_eV": "The film's work function less the substrate's, on the bare faces that join."}, "search": ["the learned potential PET-MAD, with D3's dispersion, relaxed 32 placings of 2 pairs of endings, and has a work of separation of 3.00 J/m² for this one", "Zr₂InN ends, before relaxing and in one cell of its face, in Zr, N at 1.3 Å, Zr at 2.5 Å", "ScAs ends, before relaxing and in one cell of its face, in ScAs, ScAs at 2.7 Å"], "other_endings": [], "bonding": "shortest distance across 2.77 Å (As–Zr, the film's atom first); contacts within 1.17 times their covalent radii and 0.7 Å of both atoms' shortest: As–Zr 17.1 per nm² at 2.77–3.34 Å, Sc–Zr 15.0 per nm² at 3.13–3.50 Å", "structure": {"cell_A": [[0.0, 5.69, 0.0], [-8.213, -2.845, 0.0], [0.0, 0.0, 40.32]], "symbols": "In Zr N Zr In Zr N Zr In Zr N Zr In Zr N Zr In Zr N Zr In Zr N Zr In Zr N Zr In Zr N Zr In Zr N Zr In Zr N Zr Sc As Sc As Sc As Sc As Sc As Sc As Sc As Sc As Sc As Sc As Sc As Sc As Sc As Sc As Sc As", "substrate_atoms": 40, "positions_from_the_learned_potential_A": [[-6.58, 1.89, 7.26], [-4.93, 0.95, 9.75], [-6.57, -0.0, 10.97], [-6.57, 1.9, 12.25], [-4.93, 0.95, 14.71], [-6.54, 1.9, 17.16], [-6.55, -0.0, 18.4], [-4.84, 0.93, 19.68], [-3.29, 1.89, 7.26], [-1.65, 0.95, 9.75], [-3.29, -0.0, 10.97], [-3.29, 1.9, 12.25], [-1.64, 0.95, 14.71], [-3.27, 1.89, 17.17], [-3.26, -0.0, 18.41], [-1.62, 0.94, 19.71], [-4.93, -0.96, 7.26], [-3.29, 3.79, 9.75], [-4.93, 2.84, 10.97], [-4.93, -0.95, 12.25], [-3.29, 3.79, 14.71], [-4.94, -0.95, 17.17], [-4.95, 2.84, 18.43], [-3.34, 3.79, 19.64], [-0.0, 1.89, 7.26], [-6.57, -1.9, 9.75], [-0.0, 5.69, 10.97], [-0.0, 1.9, 12.25], [-6.57, -1.9, 14.71], [-8.21, -0.95, 17.15], [-0.0, 5.68, 18.35], [-6.64, -1.91, 19.69], [-1.65, 4.73, 7.26], [-0.0, 3.79, 9.75], [-1.64, 2.84, 10.97], [-1.64, 4.74, 12.25], [-0.0, 3.79, 14.71], [-1.65, 4.75, 17.16], [-1.64, 2.85, 18.42], [-8.19, 0.91, 19.59], [-0.18, 5.2, 32.89], [-0.18, 2.36, 33.06], [-0.18, 2.36, 30.29], [-0.18, 5.2, 30.27], [-0.18, 5.2, 27.57], [-0.18, 2.35, 27.57], [-0.17, 2.33, 24.86], [-0.18, 5.19, 24.91], [-0.2, 5.18, 22.34], [-0.15, 2.24, 21.87], [-5.65, -0.49, 32.89], [-5.65, 2.36, 33.06], [-5.65, 2.36, 30.29], [-5.65, -0.49, 30.27], [-5.65, -0.49, 27.57], [-5.65, 2.35, 27.57], [-5.65, 2.35, 24.84], [-5.66, -0.49, 24.91], [-5.65, -0.5, 22.36], [-5.65, 2.37, 21.94], [-2.92, 2.36, 32.89], [-2.91, -0.49, 33.06], [-2.91, -0.49, 30.29], [-2.92, 2.35, 30.27], [-2.91, 2.35, 27.57], [-2.91, -0.49, 27.57], [-2.92, -0.48, 24.85], [-2.91, 2.36, 24.91], [-2.9, 2.34, 22.35], [-2.95, -0.41, 21.93]], "relaxed_positions_A": [[-6.58, 1.89, 7.26], [-4.93, 0.95, 9.75], [-6.57, -0.0, 10.97], [-6.57, 1.9, 12.25], [-4.93, 0.95, 14.71], [-6.56, 1.89, 17.18], [-6.55, -0.01, 18.41], [-4.87, 0.94, 19.71], [-3.29, 1.89, 7.26], [-1.65, 0.95, 9.75], [-3.29, -0.0, 10.97], [-3.29, 1.9, 12.25], [-1.64, 0.95, 14.71], [-3.29, 1.88, 17.19], [-3.28, 0.01, 18.42], [-1.64, 0.94, 19.74], [-4.93, -0.96, 7.26], [-3.29, 3.79, 9.75], [-4.93, 2.84, 10.97], [-4.93, -0.95, 12.25], [-3.29, 3.79, 14.71], [-4.95, -0.96, 17.19], [-4.95, 2.85, 18.44], [-3.33, 3.8, 19.65], [-0.0, 1.89, 7.26], [-6.57, -1.9, 9.75], [-0.0, 5.69, 10.97], [0.0, 1.9, 12.25], [-6.57, -1.9, 14.71], [-8.22, -0.96, 17.19], [-0.01, 5.68, 18.35], [-6.63, -1.9, 19.73], [-1.65, 4.73, 7.26], [-0.0, 3.79, 9.75], [-1.64, 2.84, 10.97], [-1.64, 4.74, 12.25], [0.0, 3.79, 14.71], [-1.66, 4.74, 17.17], [-1.67, 2.84, 18.42], [-8.21, 0.93, 19.59], [-0.16, 5.18, 32.98], [-0.16, 2.33, 33.16], [-0.16, 2.33, 30.39], [-0.16, 5.17, 30.36], [-0.16, 5.17, 27.67], [-0.16, 2.33, 27.67], [-0.16, 2.32, 24.98], [-0.16, 5.17, 24.98], [-0.17, 5.17, 22.39], [-0.13, 2.24, 21.89], [-5.64, -0.51, 32.98], [-5.64, 2.33, 33.16], [-5.64, 2.33, 30.39], [-5.64, -0.52, 30.36], [-5.64, -0.52, 27.67], [-5.64, 2.33, 27.67], [-5.64, 2.33, 24.95], [-5.64, -0.52, 24.98], [-5.62, -0.53, 22.41], [-5.63, 2.34, 22.04], [-2.9, 2.33, 32.98], [-2.9, -0.51, 33.16], [-2.9, -0.51, 30.39], [-2.9, 2.33, 30.36], [-2.9, 2.33, 27.67], [-2.9, -0.52, 27.67], [-2.89, -0.52, 24.95], [-2.89, 2.33, 24.98], [-2.9, 2.31, 22.4], [-2.91, -0.47, 22.01]], "largest_force_eV_per_A": 0.022}, "notes_on_the_results": {"warnings": ["ScAs has few states at its Fermi level, which its faces, strain or doping can therefore move, and it's calculated without spin–orbit coupling."]}, "run_times": ["structure search with the learned potential PET-MAD and D3 (70 atoms): 60 s on 16 vCPUs (AMD EPYC).", "r²SCAN+rVV10 relaxation of a slab in our DFT code, 3 runs (30 to 70 atoms): 28 to 209 s each on 16 vCPUs (Intel Xeon).", "r²SCAN+rVV10 single point of a slab in our DFT code (70 atoms): 370 s on 60 vCPUs (Intel Xeon).", "r²SCAN+rVV10 single point of a slab in our DFT code, 2 runs (30 to 40 atoms): 70 to 153 s each on 16 vCPUs (Intel Xeon)."]}